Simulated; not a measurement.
{"formula": "Ta2Pt3Se8", "space_group": "Pbam", "property": "point defect", "of": {"defect": "Ta on Pt's site", "site": ["Pt", "2a", 0, 0, 0]}, "method": {"name": "r²SCAN supercell at one k-point, searched from several starting structures in PBEsol, corrected for its size, and set against HSE06's band edges", "program": "VASP 6.6.1, with our DFT code for the band edges and the permittivity, and pydefect 0.10.1 for the correction"}, "caution": "Some of these results are doubtful; see the notes after them.", "values": {"host_band_gap_eV": 1.17, "stable_charges": [3, 2, 1, 0], "transition_levels": [{"charges": "+3/+2", "above_valence_band_eV": 0.11, "below_conduction_band_eV": 1.06}, {"charges": "+2/+1", "above_valence_band_eV": 0.56, "below_conduction_band_eV": 0.61}, {"charges": "+1/0", "above_valence_band_eV": 1.13, "below_conduction_band_eV": 0.04, "kind": "shallow donor"}], "formation_energy_with_fermi_level_at_valence_band_top_eV": {"+3": -0.05, "+2": 0.06, "+1": 0.61, "0": 1.74}, "formation_energy_with_fermi_level_in_mid_gap_eV": 1.2, "growth_for_these_energies": {"favours_the_defect": "most", "chemical_potentials_from_elements_at_0_K_eV": {"Ta": -1.59, "Pt": -0.49}, "in_equilibrium_with": ["solid TaPt₃ from the Materials Project", "solid TaSe₂ from the Materials Project"]}, "opposite_growth": {"chemical_potentials_from_elements_at_0_K_eV": {"Ta": -2.18, "Pt": -0.3}, "in_equilibrium_with": ["solid PtSe₂ from the Materials Project", "solid TaPt₃ from the Materials Project"], "adds_to_formation_energy_eV": 0.78}, "unpaired_electrons": {"+3": 0, "+2": 1, "+1": 0}, "capture_of_a_carrier": {"charge_before": 2, "captures": "electron", "zero_phonon_line_eV": 0.61, "relaxation_energy_eV": 0.07, "mean_phonon_energy_meV": null, "huang_rhys_factor": null, "classical_barrier_to_nonradiative_capture_eV": null, "emission_peak_if_radiative_eV": 0.54, "emission_width_at_300_K_eV": 0.14}}, "structure": {"cell": {"a": 11.07, "b": 15.297, "c": 3.587}, "sites": [["Pt", "2a", 0, 0, 0], ["Pt", "4g", 0.1441, 0.2778, 0], ["Ta", "4h", 0.2006, 0.8749, 0.5], ["Se", "4g", 0.0308, 0.8418, 0], ["Se", "4g", 0.2216, 0.9996, 0], ["Se", "4h", 0.0667, 0.3747, 0.5], ["Se", "4h", 0.2347, 0.7085, 0.5]], "relaxed_in": "r²SCAN", "starting_structure": "a calculated one from the Materials Project"}, "ground_state": {"method": "r²SCAN", "program": "our DFT code", "energy_above_hull_meV_per_atom": 0, "magnetic_order": "none"}, "notes_on_the_results": {"notes": ["Charges from +3 to −1 were calculated, in a supercell of 78 atoms whose images lie 10.8 Å apart. There, at one mean-value k-point, away from Γ, VASP relaxed 15 defect structures with PBEsol, and then, with r²SCAN, the best at each charge that the defect held. A relaxation stops, often at its first step in the second functional, once it is predicted to gain under 4 meV more in the first or 8 meV in the second, and that gain is counted. One that runs out of steps may have up to 50 meV left. The size correction (after Kumagai and Oba) uses a static permittivity of 11.7 to 18.6 by axis. Of two sites it is on the one that is lowest at a charge of +3, by 0.63 eV in PBEsol. Its other charges were started only there, and on another site its levels may differ.", "Aligned by the mean electrostatic potential, HSE06's valence-band top lies 0.25 eV below r²SCAN's, and its conduction-band bottom 0.06 eV above r²SCAN's, whose gap is 0.86 eV with the supercell's settings. These values leave out spin–orbit coupling, which narrows the ground state's gap by 0.05 eV. Unless it is said below, a deep level stays put while those edges move, so its depth changes by that edge's shift.", "The level (+1/0) is shallow: no deeper state of its electron was found by a search that began in PBEsol, and a hydrogen-like model with a calculated band mass of 0.59 free-electron masses binds it by roughly 0.042 eV.", "At a charge of +3, it has 1 Pt at 2.49 Å, 4 Se at 2.53 Å and 2 Ta at 3.24 Å, where Pt had 4 Se at 2.45 Å and 2 Ta at 3.44 Å, and lies 0.7 Å off the site. At a charge of +2, with one unpaired electron and 50% of the atoms' spin on one Ta, it has 1 Pt at 2.49 Å, 4 Se at 2.55 Å and 2 Ta at 3.19 Å, where Pt had 4 Se at 2.45 Å, and lies 0.7 Å off the site. At a charge of +1, it has 1 Pt at 2.50 Å, 4 Se at 2.55 Å and 2 Ta at 3.13 Å, where Pt had 4 Se at 2.45 Å, and lies 0.8 Å off the site.", "At a charge of +2 the defect can capture an electron from the conduction-band bottom, which frees 0.61 eV. The atoms then move, by 1.8 amu^½ Å in mass-weighted distance, and give 0.07 eV to phonons, so the emission peaks at 0.54 eV. They relax too little within the cell for the phonons' energy to be told from noise, but by a classical estimate the band is 0.14 eV wide at half its height at 300 K. As it came, that energy is 17 meV, for a Huang–Rhys factor of 3.9, which is only for information. The two states' parabolas cross 1.1 eV up, which is the classical barrier to capture without light. Any error in HSE06's gap passes into these energies. This isn't the light of a transition within Ta's own d or f shells, which wasn't calculated. With so little relaxation the barrier can't be told from noise either. In our tests in GaN, this method's emission peaks were 0.15 to 0.9 eV too low.", "Where Ta has a partly filled d or f shell, its levels are less sure, since r²SCAN misplaces such a shell. This method can miss carriers that trap themselves on low-spin Co in its oxides, so it may miss one on Pt here, and a shallow level may in truth be deep. That near the valence-band top, and at so high a charge, (+3/+2) may not lie in the gap at all, given the error of the correction for the cell's size.", "With the Fermi level at the valence-band top, the formation energy is 3.19 eV at a charge of −1. By these runs that charge is never stable, and in a larger cell the defect may not keep it.", "With the Fermi level less than 0.02 eV above the valence-band top its energy is below zero, so it would form until it had pushed the Fermi level back.", "The level (+3/+2) lies inside r²SCAN's own valence band, and would leave the gap if it moved with that edge to HSE06's. Each charge's spin was chosen at a k-point that splits degenerate levels, and in PBEsol unless another came close there, so a higher one may be the true one. Only the nearest neighbours are listed, so longer bonds may be left out.", "The remaining notes are on the crystal's structure and ground state.", "At its size, the gap in r²SCAN is typically 20 to 40% too narrow, by our tests, and can be under half the real one."], "on_the_method": {"known_error": "This sort of defect wasn't checked systematically, but donors' levels deeper than 0.1 eV were 0.4 eV from measured ones on average, and anion vacancies' 0.6 eV; formation energies were 0.5 eV off for Schottky and Frenkel pairs, nearly all in halides, and a like calculation of neutral oxygen vacancies was 0.8 eV off."}}, "run_times": {"this_property": ["Our DFT code, r²SCAN single point (26 atoms, 20 k-points): 24 s on 4 vCPUs (AMD EPYC).", "Our DFT code, HSE06 single point with band energies (26 atoms, 24 k-points, bands at 2 k-points): 5.2 min on 32 vCPUs (AMD EPYC).", "Our DFT code, HSE06 single point (26 atoms, 24 k-points): 4.2 min on 32 vCPUs (AMD EPYC).", "Our DFT code, r²SCAN single point with band energies (26 atoms, 32 k-points, bands at 4 k-points): 42 s on 4 vCPUs (AMD EPYC).", "Our DFT code, r²SCAN DFPT Γ-point phonons, permittivity and Born charges with their ground state (26 atoms, 40 k-points, further k-points of its own for the field's response): 15 s on one H100 GPU.", "pydefect, finite-size charge corrections, 20 runs: 2 to 3 s each on 4 vCPUs, summing to 47 s.", "Its runs, timed or not, include those on the perfect crystal, and any on an element, but not those behind its hull of competing phases."]}}